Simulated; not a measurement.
{"formula": "Sc2RuZn3", "space_group": "P6_3/mmc", "property": "relaxed structure and formation energy", "method": {"name": "r²SCAN", "program": "dft", "known_error": "On alloys and other crystals with few anions or none in our tests, it missed measured formation enthalpies by 0.05 eV per atom and volumes by 1.5% on average. Its competing phases and elements may have used any of our builds. Put on one zero, their energies agreed within 0.13 meV per atom in nine of ten, but about one magnetic run in fifty ended in another state."}, "notes": ["A learned potential took the relaxation's first steps, and DFT finished it. No distortion of lower symmetry was looked for, except any that an order of spins or orbitals brings, so the crystal may be unstable against one.", "The hull is built from a list of measured and predicted phases of these elements, in the same method. Most of those were relaxed by a learned potential and then loosely by DFT, which in a few left the potential's cell as it was.", "In our tests the cohesive energies of 22 transition metals missed by 0.4 eV per atom on average, and a compound carries its elements' errors in proportion.", "The states at the Fermi level are averaged over about 0.1 eV.", "The formation energy is relative to hcp Sc (ferromagnetic in r²SCAN, unlike the real metal; the moments lower that metal by about 40 meV per Sc atom), hcp Ru and hcp Zn."], "caution": "Some of these results are doubtful; see the notes after them.", "structure": {"cell": {"a": 5.055, "c": 8.777}, "sites": [["Sc", "4f", "1/3", "2/3", 0.0537], ["Ru", "2a", 0, 0, 0], ["Zn", "6h", 0.8332, 0.6664, 0.25]], "relaxed_in": "r²SCAN", "before_relaxation": {"source": "a calculated one from the Alexandria database", "space_group": "P6_3/mmc", "cell": {"a": 5.101, "c": 8.838}, "sites": [["Sc", "4f", "1/3", "2/3", 0.0538], ["Ru", "2a", 0, 0, 0], ["Zn", "6h", 0.8329, 0.6658, 0.25]]}}, "values": {"formation_energy_eV_per_atom": -0.433, "energy_above_hull_meV_per_atom": 36, "cohesive_energy_eV_per_atom": 3.56, "band_gap_eV": 0.0, "states_at_fermi_level_per_eV_per_atom": 0.69, "unenhanced_sommerfeld_coefficient_mJ_per_K2_per_mol_of_atoms": 1.62, "density_g_per_cm3": 6.62, "volume_Å3_per_atom": 16.19, "magnetic_order": "none", "dimensions_of_bonding": 3, "is_polar": false, "nearest_neighbours_Å": {"Zn–Zn": 2.52, "Ru–Zn": 2.64, "Sc–Ru": 2.96}, "neighbours": {"Sc": "3 Ru at 2.96 Å, 9 Zn (3 at 3.04 and 6 at 3.06 Å) and 4 Sc (3 at 3.07 and 1 at 3.45 Å)", "Ru": "6 Zn at 2.64 Å and 6 Sc at 2.96 Å [icosahedron]", "Zn": "4 Zn (2 at 2.52 and 2 at 2.53 Å), 2 Ru at 2.64 Å and 6 Sc (2 at 3.04 and 4 at 3.06 Å) [icosahedron]"}, "lowest_mixture_of_other_formulas": [{"formula": "Sc2RuZn4", "space_group": "P4/nmm", "share_of_atoms": 0.778, "formation_energy_eV_per_atom": -0.442, "structure_is_by_analogy": true}, {"formula": "Sc2RuZn", "space_group": "P4/mmm", "share_of_atoms": 0.222, "formation_energy_eV_per_atom": -0.561, "structure_is_by_analogy": true}], "energy_above_that_mixture_meV_per_atom": 36}, "notes_on_the_results": {"notes": ["Another structure of this formula, one from Alexandria in space group R-3m, lies 30 meV per atom below the crystal. That structure has a formation energy of −0.463 eV per atom and 16.2 Å³ per atom, and is listed with 6 atoms in its primitive cell. On its own mesh of k-points, that structure's gap is zero in r²SCAN.", "No lower state came from starting with parallel or opposed spins."]}, "run_times": {"relaxation_and_ground_state": ["The learned potential PET-MAD, first guess at the structure, which DFT may not use (12 atoms): 14 s on 4 vCPUs (AMD EPYC).", "r²SCAN single point, 8 runs (12 atoms): from 15 s (196 k-points, light settings) to 37 s (196 k-points, spin-polarised, light settings) on 4 vCPUs (Intel Xeon), summing to 3.5 min.", "r²SCAN single point, 3 runs (24 atoms, spin-polarised, light settings): from 37 s to 48 s (both of those: 96 k-points) on 16 vCPUs (Intel Xeon), summing to 2.0 min.", "r²SCAN relaxation (12 atoms, 320 k-points, 5 steps): 12 s on 16 vCPUs (Intel Xeon).", "r²SCAN single point with band energies (12 atoms, 320 k-points, bands at 125 k-points): 12 s on 16 vCPUs (Intel Xeon).", "Together these used 54 vCPU-minutes."]}}